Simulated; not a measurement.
{"formula": "Ba5In2As6", "space_group": "Pbam", "property": "Bader charges", "method": {"name": "r²SCAN+rVV10, with Bader's analysis of the density", "program": "our DFT code", "known_error": "In our tests on over 100 crystals, our DFT code's and VASP's mean charges of an element differed by 0.01 e in the median, and by about 0.3 e at most, in perchlorates, where our DFT code's match a calculation with all the electrons."}, "notes": ["Sites are numbered by element in the order of the structure's list, and are given only where an element's atoms differ by 0.05 e or more.", "A Bader charge is not an oxidation state: in a salt it's usually smaller, and in an alloy it also counts how the atoms share the space.", "Our own script averages the atoms' charges, and gives any maximum of the density on a bond between two like atoms of a non-metal or metalloid to those atoms."], "caution": "The crystal's structure or ground state is in some doubt; see the notes after the results.", "values": {"mean_charges_e": {"Ba": 1.32, "In": 0.56, "As": -1.29}, "charges_of_unlike_sites_e": {"As1": -1.22, "As2": -1.11, "As3": -1.53}, "mean_basin_volumes_Å3": {"Ba": 28.1, "In": 24.6, "As": 37.8}}, "structure": {"cell": {"a": 12.726, "b": 14.512, "c": 4.514}, "sites": [["Ba", "2a", 0, 0, 0], ["Ba", "4g", 0.084, 0.2558, 0], ["Ba", "4g", 0.1748, 0.5134, 0], ["In", "4h", 0.1755, 0.7123, 0.5], ["As", "4g", 0.1624, 0.8146, 0], ["As", "4h", 0.0107, 0.4143, 0.5], ["As", "4h", 0.1575, 0.1012, 0.5]], "relaxed_in": "r²SCAN+rVV10", "starting_structure": "a calculated one from the Alexandria database"}, "ground_state": {"method": "r²SCAN+rVV10", "program": "our DFT code", "energy_above_hull_meV_per_atom": 4, "magnetic_order": "none"}, "notes_on_the_results": {"notes": ["The remaining notes are on the crystal's structure and ground state.", "In r²SCAN+rVV10, a gap as narrow as this crystal's is often half the real one, or less."]}, "run_times": {"this_property": ["Our DFT code, r²SCAN+rVV10 single point with Bader charges (26 atoms, 60 k-points): 38 s on 16 vCPUs (Intel Xeon)."]}}